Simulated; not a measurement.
{"series": "Interstitial Ti at the 30° Shockley partial in diamond-cubic elements", "what_changes": "the host", "about": "These values are gathered from the members' own records, and the series may have further members that aren't given here. A pair of members is compared in the methods that have both. The methods disagree on it if two put it in opposite orders, each by more than any stated margin, and it's otherwise too close to tell if one is within that margin. Signs are counted likewise. A percentage is null where the mean size is within the margin. Agreement between methods doesn't show that they're right.", "quantities": [{"quantity": "the binding energy at the best place found, with the Fermi level at mid-gap unless a note says otherwise, in eV (positive for attraction)", "methods_and_checks": ["Plane-wave PAW DFT, on periodic arrays of dislocations 1 to 4 nm apart. r²SCAN relaxed the structures, and the other methods are single points. This kind of calculation missed its small check against measurements. In Si, r²SCAN binds neutral O 44% and neutral B 90% more strongly than measured, and neutral Au 53% more weakly, though measurements average over sites. A weaker check of sites, mostly against images of nitride alloys, passed with 9 of 10: in eight cases in GaN, AlN and diamond (four from one experiment) r²SCAN puts the solute on the observed side of the core, as its size alone would, and in GaN it picks the dislocation that gathers more Al, but not the one that gathers more Mg. Binding energies in other hosts, and the charge levels, are unchecked."], "members": [{"member": "Si", "note": "Its charge is +1 at the core and +1 in the perfect crystal.", "r²SCAN": 0.12, "HSE06": 0.11, "dielectric-dependent r²SCAN hybrid": 0.13}, {"member": "Ge", "note": "Its charge is 0 at the core and +1 in the perfect crystal. Its record lists doubts.", "r²SCAN": 0.25, "HSE06": 0.2, "dielectric-dependent r²SCAN hybrid": 0.22}], "agreement": {"margin": 0.03, "all methods": {"on_each_member's_sign": {"agree": 2, "disagree": 0}, "on_each_pair's_order": {"agree": 1, "disagree": 0}}, "HSE06 against r²SCAN": {"on_each_member's_sign": {"agree": 2, "disagree": 0}, "on_each_pair's_order": {"agree": 1, "disagree": 0}, "mean_difference": -0.03, "mean_absolute_difference_as_percent_of_the_mean_size": 16.2, "mean_absolute_difference_in_changes_between_members_as_percent_of_their_mean_size": 30.8}, "dielectric-dependent r²SCAN hybrid against r²SCAN": {"on_each_member's_sign": {"agree": 2, "disagree": 0}, "on_each_pair's_order": {"agree": 1, "disagree": 0}, "mean_difference": -0.01, "mean_absolute_difference_as_percent_of_the_mean_size": 10.8, "mean_absolute_difference_in_changes_between_members_as_percent_of_their_mean_size": 30.8}}}]}